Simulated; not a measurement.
{"formula": "SrCaCd2F8", "space_group": "I-4m2", "property": "spin–orbit splittings at the band edges", "method": {"name": "r²SCAN with spin–orbit coupling", "program": "dft", "known_error": "In our tests on 11 semiconductors with no atom heavier than tellurium, r²SCAN's split-off energies were typically 5% under the measured ones (in Carrier and Wei, arXiv:cond-mat/0403409), while its gaps are usually too narrow, and its spin splittings have had only one test against measurement (Sakano et al., arXiv:1205.3005)."}, "notes": ["The bands, and so the gap, were made self-consistent with spin–orbit coupling, with no atom moved.", "Coordinates of k are in the reciprocal axes of the conventional cell.", "The remaining notes are on the crystal's structure and ground state.", "The gap of a halide in r²SCAN is typically 25 to 35% too narrow, by our tests."], "values": {"r²SCAN_gap_without_the_coupling_eV": 5.07, "r²SCAN_gap_with_the_coupling_eV": 5.06, "valence_top_at": "near k = (0.33, 0, 1)", "conduction_bottom_at": "Γ", "valence_spin_splitting_meV": 5, "conduction_spin_splitting_meV": 0, "conduction_spin_splitting_coefficient_α_eV_Å": "under 0.05"}, "structure": {"cell": {"a": 5.506, "c": 10.994}, "sites": [["Sr", "2a", 0, 0, 0], ["Ca", "2c", 0, 0.5, 0.25], ["Cd", "2b", 0, 0, 0.5], ["Cd", "2d", 0, 0.5, 0.75], ["F", "16j", 0.2428, 0.2416, 0.3717]], "relaxed_in": "r²SCAN", "starting_structure": "a calculated one from the Alexandria database"}, "ground_state": {"method": "r²SCAN", "program": "dft", "energy_above_hull_meV_per_atom": 17, "magnetic_order": "none"}, "notes_on_the_results": {"notes": ["Without the coupling, neither edge is a threefold level that lies clear of the other bands, so no split-off energy is given.", "Spins at the valence edge: the band's two branches lie 4.8 meV apart. The edge is a valley away from the k-points at which time reversal makes them meet, so it has no linear coefficient.", "Spins at the conduction edge: the band's two branches lie within 1 meV of each other. Near Γ they have no splitting that is linear in k, or one with a coefficient under 0.05 eV Å."]}, "run_times": {"this_property": ["r²SCAN+SOC single point with band energies (12 atoms, 75 k-points, with a search for the band edges over many further k-points): 42 s on 16 vCPUs (Intel Xeon)."]}}